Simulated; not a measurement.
{"formula": "LaNi3Ir2", "space_group": "Cmmm", "property": "electric field gradients and quadrupole couplings", "method": {"name": "r²SCAN", "program": "our DFT code", "known_error": "These runs use's own PAW data, which differ from the ground state's."}, "notes": ["The gradients are for atoms at rest. Vzz is the tensor's principal value of largest size. A coupling is the size of eQVzz/h, for the isotope's tabulated quadrupole moment Q (Stone, IAEA, INDC(NDS)-0833, 2021). A site's number counts its element's sites in the structure's order.", "Spin–orbit coupling is left out, which can move the gradients at and beside Ir. In our tests it moved some heavy elements' by next to nothing, and Bi's in Bi₂Se₃ by over half."], "caution": "Some of these results are doubtful; see the notes after them.", "values": {"sites": {"La": {"Vzz_1e21_V_per_m2": -7.06, "asymmetry": 0.83, "isotope": "139La", "quadrupole_coupling_size_MHz": 35.2, "highest_NQR_line_MHz": 6.98}, "Ni1": {"Vzz_1e21_V_per_m2": -1.35, "asymmetry": 0.21, "isotope": "61Ni", "quadrupole_coupling_size_MHz": 5.28, "highest_NQR_line_MHz": 2.66}, "Ni2": {"Vzz_1e21_V_per_m2": -0.23, "asymmetry": 0.57, "isotope": "61Ni", "quadrupole_coupling_size_MHz": 0.894, "highest_NQR_line_MHz": 0.47}, "Ir": {"Vzz_1e21_V_per_m2": -22.8, "asymmetry": 0.44, "Vzz_axis": "at 53° to its shortest bond (to Ni)", "isotope": "191Ir", "quadrupole_coupling_size_MHz": 450, "highest_NQR_line_MHz": 232}}}, "structure": {"cell": {"a": 5.268, "b": 8.747, "c": 4.008}, "sites": [["La", "2a", 0, 0, 0], ["Ni", "2c", 0.5, 0, 0.5], ["Ni", "4i", 0, 0.3422, 0], ["Ir", "4f", 0.25, 0.25, 0.5]], "relaxed_in": "r²SCAN", "starting_structure": "a guess, made by putting other elements into another crystal's structure, and relaxing or resizing it with learned potentials"}, "ground_state": {"method": "r²SCAN", "program": "our DFT code", "energy_above_hull_meV_per_atom": 14, "magnetic_order": "none"}, "notes_on_the_results": {"notes": ["By Löwdin's projections in our DFT code, Ir's d orbitals hold 8.03 electrons, and dxy + dx²−y² − (dxz + dyz)/2 − dz² is +0.24, with z along the axis of Vzz. These counts move charge from anions to cations, so they compare only between sites with like neighbours, and to about 0.03 electron. A positive imbalance makes Vzz more positive, but uneven p orbitals, which aren't counted, often outweigh it.", "The gradient at Ir is less sure than the known error says.", "The gradient at Ni1 and Ni2 is less sure than the known error says. In our repeats of gradients over 0.3 × 10²¹ V/m² that passed our other checks, our DFT code's and VASP's sizes differed by over a quarter at 17 of 48 sites of Ni, against 4% of the sites of most other elements.", "At La, Ni1 and Ni2, a coarser mesh of k-points may change the gradient by up to a quarter, or by 0.04 × 10²¹ V/m² where it is small.", "Where the asymmetry is near 1, Vzz's sign and axis say little.", "The remaining notes are on the crystal's structure and ground state.", "The crystal lies 14 meV per atom above another structure of this formula, one built by analogy with a form of LaIr₂Zn₃, in space group P6/mmm."]}, "run_times": {"this_property": ["Our DFT code, r²SCAN single point with electric field gradients (6 atoms, 4,352 k-points): 65 s on 4 vCPUs (Intel Xeon).", "Our DFT code, r²SCAN single point with electric field gradients on a coarser k-mesh as a check (6 atoms, 2,048 k-points): 25 s on 4 vCPUs (Intel Xeon).", "Our DFT code, r²SCAN single point (6 atoms, 960 k-points): 41 s on 4 vCPUs (AMD EPYC).", "Together these used 8.7 vCPU-minutes."]}}